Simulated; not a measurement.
{"formula": "Tl2MoO4", "space_group": "C2", "property": "Raman spectrum", "method": {"name": "harmonic modes at Γ, from force constants, Born charges and Raman tensors by perturbation theory in r²SCAN, with Placzek's formula for a powder's areas at 532 nm and 300 K, off resonance", "program": "The DFT code, with our own scripts for the modes, their symmetries and their areas", "known_error": "In our tests on 40 insulators, half of 110 measured Raman lines were met within 1.4%, and nine in ten within 7%; the line of largest area was the one that is measured strongest in 8 of 10 crystals (whose spectra we took from memory), and no efficiency was set against a measured one."}, "notes": ["Strongest means of largest area. Widths aren't calculated, and a narrow line may stand taller.", "Only a few kinds of bond are examined in naming a mode's motion, so it may also stretch others.", "The vibrations are calculated without spin–orbit coupling, which can shift them with such heavy atoms.", "Stability away from Γ wasn't calculated.", "The remaining notes are on the crystal's structure and ground state.", "In a wide-gap oxide of Ti, V, Nb, Ta, Mo or W, the gap in r²SCAN is typically 0 to 15% below the measured edge of absorption, by our tests.", "With spin–orbit coupling a gap in r²SCAN is usually too narrow, so it needn't be nearer the real one than the gap without."], "caution": "Some of these results are doubtful; see the notes after them.", "values": {"lines_allowed_by_symmetry": 39, "strongest_line_cm-1": 896, "strongest_line_percent_of_area": 35, "strongest_line_efficiency_1e-9_per_cm_per_sr": 520, "total_efficiency_1e-9_per_cm_per_sr": 1500, "lines": [{"frequency_cm-1": 19, "symmetry": "B", "area_percent_of_strongest": null, "kinetic_energy_and_motion": "Tl 71%, O 22%"}, {"frequency_cm-1": 29, "symmetry": "A", "area_percent_of_strongest": null, "kinetic_energy_and_motion": "Tl 79%, O 15%"}, {"frequency_cm-1": 34, "symmetry": "B", "area_percent_of_strongest": null, "kinetic_energy_and_motion": "Tl 94%"}, {"frequency_cm-1": 34, "symmetry": "A", "area_percent_of_strongest": null, "kinetic_energy_and_motion": "Tl 68%, O 18%"}, {"frequency_cm-1": 34, "symmetry": "B", "area_percent_of_strongest": null, "kinetic_energy_and_motion": "Tl 92%"}, {"frequency_cm-1": 47, "symmetry": "A", "area_percent_of_strongest": null, "kinetic_energy_and_motion": "Tl 89%"}, {"frequency_cm-1": 51, "symmetry": "B", "area_percent_of_strongest": 1, "kinetic_energy_and_motion": "Tl 95%"}, {"frequency_cm-1": 53, "symmetry": "A", "area_percent_of_strongest": 6, "kinetic_energy_and_motion": "Tl 90%"}, {"frequency_cm-1": 60, "symmetry": "B", "area_percent_of_strongest": "<1", "kinetic_energy_and_motion": "Tl 71%, O 19%"}, {"frequency_cm-1": 67, "symmetry": "B", "area_percent_of_strongest": 2, "kinetic_energy_and_motion": "Tl 51%, O 26%, Mo 22%"}, {"frequency_cm-1": 70, "symmetry": "A", "area_percent_of_strongest": 2, "kinetic_energy_and_motion": "Tl 41%, O 33%, Mo 26%"}, {"frequency_cm-1": 74, "symmetry": "B", "area_percent_of_strongest": 2, "kinetic_energy_and_motion": "O 42%, Mo 32%, Tl 26%; shifts MoO₄ groups"}, {"frequency_cm-1": 75, "symmetry": "A", "area_percent_of_strongest": 3, "kinetic_energy_and_motion": "Mo 41%, O 39%, Tl 20%; shifts MoO₄ groups"}, {"frequency_cm-1": 80, "symmetry": "B", "area_percent_of_strongest": 1, "kinetic_energy_and_motion": "O 65%, Tl 18%, Mo 17%"}, {"frequency_cm-1": 86, "symmetry": "B", "area_percent_of_strongest": 1, "kinetic_energy_and_motion": "O 42%, Mo 40%, Tl 19%; shifts MoO₄ groups"}, {"frequency_cm-1": 89, "symmetry": "A", "area_percent_of_strongest": 2, "kinetic_energy_and_motion": "O 64%, Tl 18%, Mo 18%"}, {"frequency_cm-1": 90, "symmetry": "A", "area_percent_of_strongest": 5, "kinetic_energy_and_motion": "O 82%; turns MoO₄ groups"}, {"frequency_cm-1": 107, "symmetry": "B", "area_percent_of_strongest": 4, "kinetic_energy_and_motion": "O 82%, Tl 16%; turns MoO₄ groups"}, {"frequency_cm-1": 117, "symmetry": "B", "area_percent_of_strongest": 4, "kinetic_energy_and_motion": "O 91%; turns MoO₄ groups"}, {"frequency_cm-1": 120, "symmetry": "A", "area_percent_of_strongest": 2, "kinetic_energy_and_motion": "O 57%, Mo 39%"}, {"frequency_cm-1": 133, "symmetry": "A", "area_percent_of_strongest": 2, "kinetic_energy_and_motion": "O 83%; turns MoO₄ groups"}, {"frequency_cm-1": 280, "symmetry": "A", "area_percent_of_strongest": 16, "kinetic_energy_and_motion": "O 90%; bends MoO₄ groups"}, {"frequency_cm-1": 287, "symmetry": "B", "area_percent_of_strongest": "<1", "kinetic_energy_and_motion": "O 88%; bends MoO₄ groups"}, {"frequency_cm-1": 294, "symmetry": "A", "area_percent_of_strongest": 40, "kinetic_energy_and_motion": "O 95%; bends MoO₄ groups"}, {"frequency_cm-1": 295, "symmetry": "B", "area_percent_of_strongest": 20, "kinetic_energy_and_motion": "O 96%; bends MoO₄ groups"}, {"frequency_cm-1": 304, "symmetry": "A", "area_percent_of_strongest": 15, "kinetic_energy_and_motion": "O 95%; bends MoO₄ groups"}, {"frequency_cm-1": 310, "symmetry": "B", "area_percent_of_strongest": 9, "kinetic_energy_and_motion": "O 88%; bends MoO₄ groups"}, {"frequency_cm-1": 319, "symmetry": "B", "area_percent_of_strongest": 1, "kinetic_energy_and_motion": "O 80%, Mo 20%; bends MoO₄ groups"}, {"frequency_cm-1": 321, "symmetry": "A", "area_percent_of_strongest": 11, "kinetic_energy_and_motion": "O 84%, Mo 16%; bends MoO₄ groups"}, {"frequency_cm-1": 327, "symmetry": "B", "area_percent_of_strongest": 5, "kinetic_energy_and_motion": "O 90%; bends MoO₄ groups"}, {"frequency_cm-1": 337, "symmetry": "A", "area_percent_of_strongest": 10, "kinetic_energy_and_motion": "O 84%, Mo 16%; bends MoO₄ groups"}, {"frequency_cm-1": 774, "symmetry": "B", "area_percent_of_strongest": 1, "kinetic_energy_and_motion": "O 77%, Mo 23%; stretches Mo–O antisymmetrically"}, {"frequency_cm-1": 785, "symmetry": "A", "area_percent_of_strongest": 3, "kinetic_energy_and_motion": "O 78%, Mo 22%; stretches Mo–O antisymmetrically"}, {"frequency_cm-1": 796, "symmetry": "B", "area_percent_of_strongest": 3, "kinetic_energy_and_motion": "O 79%, Mo 21%; stretches Mo–O antisymmetrically"}, {"frequency_cm-1": 797, "symmetry": "A", "area_percent_of_strongest": 4, "kinetic_energy_and_motion": "O 78%, Mo 22%; stretches Mo–O antisymmetrically"}, {"frequency_cm-1": 813, "symmetry": "B", "area_percent_of_strongest": "<1", "kinetic_energy_and_motion": "O 78%, Mo 22%; stretches Mo–O antisymmetrically"}, {"frequency_cm-1": 815, "symmetry": "A", "area_percent_of_strongest": 13, "kinetic_energy_and_motion": "O 77%, Mo 23%; stretches Mo–O antisymmetrically"}, {"frequency_cm-1": 896, "symmetry": "A", "area_percent_of_strongest": 100, "kinetic_energy_and_motion": "O 100%; stretches Mo–O symmetrically"}, {"frequency_cm-1": 897, "symmetry": "B", "area_percent_of_strongest": 1, "kinetic_energy_and_motion": "O 100%; stretches Mo–O symmetrically"}], "optical_modes_by_where_symmetry_allows_them": {"Raman and infrared": "19A + 20B"}, "mean_electronic_permittivity": 4.26}, "structure": {"cell": {"a": 10.454, "b": 6.498, "c": 8.046, "beta": 91.41}, "sites": [["Tl", "2a", 0, 0, 0], ["Tl", "2b", 0, 0.0422, 0.5], ["Tl", "4c", 0.164, 0.4974, 0.8183], ["Mo", "4c", 0.1609, 0.5194, 0.3075], ["O", "4c", 0.0506, 0.7259, 0.3024], ["O", "4c", 0.0841, 0.3151, 0.1973], ["O", "4c", 0.1981, 0.4369, 0.5125], ["O", "4c", 0.1973, 0.0928, 0.7943]], "relaxed_in": "r²SCAN", "starting_structure": "a calculated one from the Materials Project"}, "ground_state": {"method": "r²SCAN", "program": "dft", "energy_above_hull_meV_per_atom": 0, "magnetic_order": "none"}, "notes_on_the_results": {"notes": ["Its lines under 50 cm⁻¹ aren't counted among the strongest, in the shares or in the efficiencies. They lie close to the laser's own line, and their areas go nearly as the inverse square of an unsure frequency. As calculated, and in percent of the strongest line above 50 cm⁻¹, those areas are 3 at 19, 10 at 29, 9 at 34, 10 at 34, 9 at 34 and 17 at 47 cm⁻¹.", "In the vibration at 896 cm⁻¹, with the largest move of an atom taken as 0.1 Å, the first-order changes of length include +0.09 to +0.10 Å for Mo–O (1.77 to 1.78 Å long).", "For the three strongest lines above 50 cm⁻¹, the sites with at least 15% of the kinetic energy are: O1 (27%), O2 (26%), O4 (25%) and O3 (22%) in the A line at 896 cm⁻¹; O1 (32%), O3 (30%) and O4 (28%) in the A line at 294 cm⁻¹; O1 (42%) and O4 (37%) in the B line at 295 cm⁻¹. An element's sites are numbered in the structure's order.", "The lowest frequency is too near zero to tell whether the crystal would distort, since for such a vibration a real one under 20 cm⁻¹ can't be told from an imaginary one.", "Polar modes are given at their transverse frequencies, with only the Raman area that is scattered within about 15 cm⁻¹ of those. Their longitudinal and oblique waves scatter at other frequencies, up to 903 cm⁻¹, and are left out of the lines, the total and the shares."]}, "run_times": {"this_property": ["r²SCAN DFPT Γ-point phonons, permittivity and Born charges with their ground state (14 atoms, 36 k-points, further k-points of its own for the field's response): 57 s on 16 vCPUs (Intel Xeon).", "r²SCAN DFPT Γ-point phonons with their ground state (14 atoms, 144 k-points): 89 s on 16 vCPUs (Intel Xeon).", "r²SCAN DFPT Raman tensors and χ⁽²⁾ with their ground state (14 atoms, 18 k-points, 48-point k-mesh for the density and further k-points of its own for the field's response): 2.6 min on 16 vCPUs (Intel Xeon).", "Together these used 81 vCPU-minutes."]}}